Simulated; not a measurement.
{"formula": "LiCa2C3H", "space_group": "P4/mbm", "property": "point defect", "of": {"defect": "N on C's site", "site": ["C", "4g", 0.3624, 0.8624, 0]}, "method": {"name": "r²SCAN supercell at one k-point, searched from several starting structures in PBEsol, corrected for its size, and set against HSE06's band edges", "program": "VASP 6.6.1, with our DFT code for the band edges and the permittivity, and pydefect 0.10.1 for the correction"}, "notes": ["Charges from +1 to −1 were calculated, in a supercell of 56 atoms whose images lie 9.6 Å apart. There, at one mean-value k-point, away from Γ, VASP relaxed eleven defect structures with PBEsol, and then, with r²SCAN, the best at each charge that the defect held. A relaxation stops, often at its first step in the second functional, once it is predicted to gain under 4 meV more in the first or 8 meV in the second, and that gain is counted. One that runs out of steps may have up to 50 meV left. The size correction (after Kumagai and Oba) uses a static permittivity of 13 to 45 by axis. Of two sites it is on the one that is lowest at a charge of +1, by 1.55 eV in PBEsol. Its other charges were started only there, and on another site its levels may differ.", "Only the nearest neighbours are listed, so longer bonds may be left out.", "The remaining notes are on the crystal's structure and ground state.", "The gap in r²SCAN is typically 20 to 30% too narrow, by our tests."], "caution": "Some of these results are doubtful; see the notes after them.", "structure": {"cell": {"a": 6.792, "c": 3.75}, "sites": [["Li", "2a", 0, 0, 0], ["Ca", "4h", 0.1815, 0.6815, 0.5], ["C", "2d", 0, 0.5, 0], ["C", "4g", 0.3624, 0.8624, 0], ["H", "2b", 0, 0, 0.5]], "relaxed_in": "r²SCAN", "starting_structure": "a measured one from the Crystallography Open Database"}, "values": {"host_band_gap_eV": 2.0, "stable_charges": [1, -1], "further_charges_may_be_stable": true, "transition_levels": [{"charges": "+1/-1", "above_valence_band_eV": 1.72, "below_conduction_band_eV": 0.27}], "formation_energy_with_fermi_level_at_valence_band_top_eV": {"+1": -0.57, "-1": 2.87}, "formation_energy_with_fermi_level_in_mid_gap_eV": 0.42, "growth_for_these_energies": {"favours_the_defect": "most", "chemical_potentials_from_elements_at_0_K_eV": {"N": -1.65, "C": -0.1}, "in_equilibrium_with": ["H₂ gas at 1000 K and 1 bar", "solid LiH from the Materials Project", "solid Ca₂NH from the Materials Project", "solid LiCaC₂N from our own calculations"]}}, "ground_state": {"method": "r²SCAN", "program": "our DFT code", "energy_above_hull_meV_per_atom": 0, "magnetic_order": "none"}, "notes_on_the_results": {"notes": ["Aligned by the mean electrostatic potential, HSE06's valence-band top lies 0.23 eV below r²SCAN's, and its conduction-band bottom 0.19 eV above r²SCAN's, whose gap is 1.57 eV with the supercell's settings. Unless it is said below, a deep level stays put while those edges move, so its depth changes by that edge's shift.", "The level (+1/−1) is where those two charges cross, but the charge 0 may be stable between them, since the search for a trapped electron found only one that has at most a quarter of its orbital on any one atom, and whose depth this method can't give. Such a carrier can still be a small polaron that one atom shares with its neighbours. By r²SCAN or r²SCAN+rVV10, with the self-interaction taken out, most that we examined had over two thirds of their orbital on seven atoms. The charge of −1 may not be stable at all, since the state at a charge of 0 may lie lower.", "At a charge of +1, it has 1 C at 1.27 Å, where C had 1 C at 1.32 Å. At a charge of −1, it has 1 C at 1.38 Å, where C had 1 C at 1.32 Å, and lies 0.7 Å off the site.", "These further numbers aren't settled. A state at a charge of 0 isn't counted, since a carrier might trap itself more deeply. If it is counted, then by r²SCAN's own states, at +1, 0 and −1, the metastable (+1/0) lies 0.08 eV below the conduction-band bottom. At a charge of 0 the search for a trapped electron found one that is bound by 0.34 eV, but only 22% of it lies on its leading atom. The distortion that traps the electron costs 1.42 eV, so that its light would peak at 0.23 eV.", "H₂ and N₂ are taken as no richer than at 1000 K and 1 bar, and all else is at 0 K. With the Fermi level less than 0.57 eV above the valence-band top its energy is below zero, so it would form until it had pushed the Fermi level back."], "on_the_method": {"known_error": "Twenty donors' levels were 0.15 eV from measured ones on average, but the seven deeper than 0.1 eV were 0.4 off and the worst 1.4; formation energies were 0.5 eV off for Schottky and Frenkel pairs, nearly all in halides, and a like calculation of neutral oxygen vacancies was 0.8 eV off."}}, "run_times": {"this_property": ["Our DFT code, r²SCAN single point (14 atoms, 48 k-points): 9 s on 4 vCPUs (Intel Xeon).", "Our DFT code, HSE06 single point with band energies (14 atoms, 54 k-points, bands at 4 k-points): 40 s on 16 vCPUs (Intel Xeon).", "Our DFT code, r²SCAN single point with band energies (14 atoms, 108 k-points, bands at 4 k-points): 13 s on 4 vCPUs (Intel Xeon).", "Our DFT code, r²SCAN DFPT Γ-point phonons, permittivity and Born charges with their ground state (14 atoms, 80 k-points, further k-points of its own for the field's response): 19 s on 16 vCPUs (AMD EPYC).", "Our DFT code, r²SCAN DFPT Γ-point phonons with their ground state (14 atoms, 350 k-points): 35 s on 16 vCPUs (AMD EPYC).", "pydefect, finite-size charge corrections, 13 runs: 2 to 3 s each on 4 vCPUs (AMD EPYC), summing to 30 s.", "Its runs, timed or not, include those on the perfect crystal, and any on an element, but not those behind its hull of competing phases."]}}